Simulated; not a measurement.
{"formula": "RaPuS3", "space_group": "Pnma", "property": "magnetic ground state among collinear orders", "method": {"name": "r²SCAN+rVV10", "program": "dft", "known_error": "On compounds of Ce, Yb and the actinides in our tests, it told rightly whether a magnet has a net moment or is an antiferromagnet in 29 of 41, and gave moments to 30 of 43 that have no magnetic order."}, "notes": ["The moments are spins alone, and a site's is that within a sphere whose radius is about 0.4 of its atom's shortest bond.", "A label such as S1 counts that element's sites, in the structure's order.", "The values with spin–orbit coupling rest on a further run, with no atom moved and the spins started along c. All the others leave it out. A small change in an actinide's spin doesn't show that the coupling matters little.", "Nearly all the compounds of Ra from which the hull is built are copies of like elements' compounds, so a missing competing phase is likelier than usual.", "A partly filled 5f shell has several states in r²SCAN, and a calculation can end in one that is up to 0.1 eV per atom above the lowest, with another gap and another ranking of the magnetic orders.", "The moments on plutonium are the spins alone, without the orbital moment, which opposes the spin and is usually as large or larger. The real moments on plutonium, and their order, may be quite different, or they may vanish.", "r²SCAN puts the filled 5f levels of plutonium too high and the empty ones too low, so the real gap may be much wider than r²SCAN's."], "caution": "Some of these results are doubtful; see the notes after them.", "values": {"magnetic_order": "ferromagnetic", "kind_of_order_is_decided_in_this_method": true, "net_moment_μB_per_formula_unit": 4.0, "magnetisation_T": 0.33, "site_moments_μB": {"Pu": 3.97, "S1": -0.08, "S2": -0.09}, "with_spin_orbit": {"sizes_of_spin_moments_μB": {"Pu": 3.74}, "net_spin_moment_μB_per_formula_unit": 3.84}, "without_it_on_the_same_k_points": {"sizes_of_spin_moments_μB": {"Pu": 3.97}, "net_spin_moment_μB_per_formula_unit": 4.0}}, "structure": {"cell": {"a": 7.442, "b": 10.428, "c": 7.288}, "sites": [["Ra", "4c", 0.045, 0.25, 0.4907], ["Pu", "4a", 0, 0, 0], ["S", "4c", 0.4864, 0.25, 0.5674], ["S", "8d", 0.2083, 0.5337, 0.7088]], "relaxed_in": "r²SCAN+rVV10", "starting_structure": "a guess, made by putting other elements into another crystal's structure, with its cell estimated from like compounds, by learned potentials and a fit to DFT's volumes"}, "ground_state": {"method": "r²SCAN+rVV10", "program": "dft", "energy_above_hull_meV_per_atom": 0}, "notes_on_the_results": {"notes": ["By their coarse meshes of k-points, the list's energies can be several meV off.", "The pairs that S bridges at over 140° are Pu–S–Pu at 5.21 Å (156 to 158°).", "This is the lowest state found from 17 collinear starts. The list's distances and energies, per Pu, are from rougher runs with fewer k-points, on the structure relaxed from parallel spins. With the two compared states relaxed and with the full k-points, the best other state of short period (spins opposed in 1/3 of the pairs at 5.21 Å, none at 7.29 Å and none at 7.44 Å) lies 5.5 meV per Pu higher. An order that turns over less often, as with two layers up and two down, or unevenly, as with one spin in four, lies closer to parallel spins, at +4.7 meV per Pu with the full k-points, but isn't counted as the best other state. The list leaves out further states, from +14.5 up."]}}